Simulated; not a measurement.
{"title": "First ligand exchange, on Si(100)-(2×1), with one NH₂ and one H on each dimer, and every NH₂ on the same side of the row: Si₂Cl₆ binds at N–H and loses Cl as HCl", "sort": "first ligand exchange", "process": "Steps of this sort occur in a precursor's half-cycle of atomic layer deposition. These molecules and this surface are one of many combinations that were calculated for comparison, and need not be a working process.", "equation": "N–H* + Si₂Cl₆ → N–Si(SiCl₃)Cl₂* + HCl", "notation": "A star marks what is bound to the surface. SiCl₃ is trichlorosilyl.", "surface": "Si(100)-(2×1), with one NH₂ and one H on each dimer, and every NH₂ on the same side of the row", "molecules": ["Si₂Cl₆, hexachlorodisilane (HCDS)", "HCl, hydrogen chloride"], "series": [{"series": "on several surfaces: Si₂Cl₆ binds at X–H and loses Cl as HCl", "what_changes": "the surface", "here": "Si(100)-(2×1), with one NH₂ and one H on each dimer, and every NH₂ on the same side of the row"}, {"series": "on Si(100)-(2×1), with one NH₂ and one H on each dimer, and every NH₂ on the same side of the row: a precursor of Si binds at N–H and loses Cl as HCl", "what_changes": "the rest of the precursor", "here": "Si₂Cl₆"}], "method": {"slab": "The slab was cut from the bulk crystal, with 7 atomic layers and an H-capped back. The lowest 2 layers and their H are held. The top's arrangement is the lowest in DFT of several that annealing with the learned potential PET-MAD-S proposed. The cell has r²SCAN+rVV10's own lattice constants. For this record DFT relaxed all but the 32 held atoms of the slab's 88 (Si₅₆N₄H₂₈), in a periodic cell of 10.87 by 10.87 Å at 90° (1.18 nm²) that is 30 Å high. Any DFT that went into making the slab beforehand, as for its lattice constants, was done in our DFT code, another plane-wave PAW code.", "dft": "Plane-wave PAW DFT in VASP 6.6.1, with a cutoff of 500 eV, a 2×2 mesh of k-points shifted from Γ by 0.5 and 0.5 of a step, Gaussian smearing of 0.01 eV and a dipole correction. Each gas is one molecule in a box, at the same cutoff. The PAW datasets are VASP's Cl_h, H_GW, N_GW_new and Si, whose projectors are applied in real space on slabs. Structures were converged on r²SCAN+rVV10's own forces, to 0.03 eV/Å unless a doubt says otherwise, by our optimiser, in which a learned potential only chooses the next point. Each energy is then a single point from a fresh start, with its total moment held at a whole number. Where a closed shell on a slab had orbitals that polarise easily, or a narrow gap, a start with opposed moments was tried too, and a triplet if that won, if the gap was narrow or, in r²SCAN+rVV10, if one atom had filled and empty levels close together. A molecule with a small gap was tried at other total moments. Other methods began from r²SCAN+rVV10's moments, and on a slab kept an open shell's total. The lowest state is given, and that search can miss a lower one. The values in HSE06-D3(BJ), rev-vdW-DF2 and RPBE are such single points on r²SCAN+rVV10's structures, and not those methods' own minima or saddles. RPBE has no dispersion term, so can put a state that dispersion binds, as it does a large adsorbed molecule, far too high. Short launches in RPBE start each run, seed its spins, and print the charges of r²SCAN+rVV10's orbitals, which they then hold still. Their energies and forces, of which VASP can warn, aren't used.", "search": "Paths were searched with the potential PET-MAD (PET-MAD-S 1.6, learned from r²SCAN without spin), with D3(BJ) added. From 6 choices of reacting atoms it relaxed 224 poses with the bonds half made, tried to climb from 33 of them to saddles, and drove the bonds from 20 other starts, and found 27 paths, repeats included. The choices were of these sorts: at an NH₂ bonded to one Si, with that group's own hydrogen; at an NH₂ bonded to one Si, with the proton brought to an NH₂ bonded to one Si. A second learned potential made 168 further searches for saddles and relaxed 200 poses of the adsorbed gas. The path that is given began as the second potential's proposal. 9 of the lowest paths were then tried in DFT. Each saddle has a negative curvature in DFT, and was followed down on both sides. A lower path, or another reaction altogether, may exist. Any barrier between the gas and the path's start wasn't searched for in DFT.", "clusters": "A value “on a cluster” is the slab's in HSE06-D3(BJ), plus the named method's less HSE06-D3(BJ)'s on H10Cl6N2Si5, which is cut from each structure around the reacting atoms, with H on its 6 cut bonds. A gas is its own cluster. Those runs are PySCF's, all-electron and scalar-relativistic (X2C), with density fitting and no counterpoise correction. The functionals are in x2c-TZVPPall with added diffuse functions, and the VV10 and rVV10 terms are evaluated on densities that were converged without them. Whatever the cluster leaves out, such as most of a molecule's binding by dispersion, stays the hybrid's. As a test of the cut, the change from r²SCAN+rVV10 to HSE06-D3(BJ) in the barrier differs by 0.01 eV between cluster and slab, or 5% of that value. In six other cases, ωB97M-V's values on a cluster lay a mean 0.07 eV (6%) from its values on the whole slab in our DFT code, mostly binding more, and 0.19 eV (25%) for one adsorption.", "zero_point_terms": "They are harmonic, from the vibrations of 16 atoms at and around the reacting bonds, with all the others held. Each is for r²SCAN+rVV10's own states, and needn't suit a method whose value is between others. DFT's are from central differences of 0.03 Å, which soften the turning of an X–H, so that a free H₂'s or HF's reads up to about 200i cm⁻¹. "}, "known_errors": ["This sort of step missed our check against measurements. Against 4 measured apparent activation energies, of silanes with silica's OH and of water with Al–CH₃, with zero-point terms added, r²SCAN+rVV10 was off by 0.27 eV on average (31% of their mean size), and too low in 2. On the same structures the error was 0.26 eV (30%) in HSE06-D3(BJ), 0.28 eV (33%) in rev-vdW-DF2, 0.48 eV (56%) in RPBE. Of 5 differences over 0.3 eV between those cases, r²SCAN+rVV10 had the right sign in 3, and was off by 0.45 eV (55%) on average. One reference was measured in supercritical CO₂, and one is our slope through two measured rates. No barrier of a metal precursor, or on a nitride, was checked. As a rough test of energies, one molecule's ligand exchanges in r²SCAN+rVV10 released this share of a whole cycle's measured heat, which includes the film's condensation: 72% for Al₂O₃. These checks, and any counts of repeated searches, are from calculations in our DFT code, another code. On our DFT code's structures for 81 cases, VASP's barriers and energies differed from that code's by a mean 0.016 eV in r²SCAN+rVV10 (1.4% of their mean size), by 0.009 eV or less in HSE06-D3(BJ) and RPBE (under 1%), and by 0.031 eV in rev-vdW-DF2 (3%). In the 38 quickest of 64 cases that were repeated whole, r²SCAN+rVV10's values differed by a median 0.013 eV (1%). But three of those searches ended with another path or site, and had values up to fourfold, or 1.5 eV, apart.", "In 97 random steps of this kind, searched with one potential, a second search with twice the tries found a path more than 0.1 eV lower, or one with no barrier, in 16, where barriers averaged 0.9 eV. Three slower ones hadn't ended, and neither search can find a mechanism that wasn't among its routes.", "In our DFT code, a finer k-mesh moved barriers and reaction energies by under 0.01 eV on average (under 1%), and by 0.17 eV at most.", "Energies are electronic ones, extrapolated to no smearing, with no zero-point, thermal or entropy terms and no spin–orbit coupling. They hold for this slab and coverage, and the slab's size wasn't varied for this case."], "reacting_bonds": {"site_and_mechanism": "at an NH₂ bonded to one Si, with the proton brought to an NH₂ bonded to one Si (as the search began, since a pair that it drew together doesn't meet on the path)", "bonds_to_form": ["Si89–N86"], "bonds_to_break": ["N86–H87", "Si89–Cl95"], "pairs_that_the_search_drew_together": ["H87–Cl95", "H87–N73"]}, "outcome": "Two saddles were found on the path. The path's largest rise is from the path's end to the products apart.", "values": [{"quantity": "barrier", "definition": "The energy of saddle 2 less that of intermediate 2. It's the path's largest rise from a minimum to a later saddle. In RPBE, another of the path's saddles or minima gives a larger value, which is the one given.", "eV": {"r²SCAN+rVV10": 0.24, "HSE06-D3(BJ)": 0.26, "rev-vdW-DF2": 0.2, "RPBE": 0.82, "ωB97M-V on a cluster": 0.35}, "agreement": "The slab's 3 methods with dispersion span 0.06 eV, or 25% of r²SCAN+rVV10's value.", "zero_point_term_to_add_eV": {"r²SCAN+rVV10": -0.1}}, {"quantity": "saddle's energy from the gas", "definition": "The energy of saddle 1 less that of the reactants apart. It's negative where the saddle lies below the gas's level. In RPBE, another of the path's saddles or minima gives a larger value, which is the one given.", "eV": {"r²SCAN+rVV10": -0.33, "HSE06-D3(BJ)": -0.5, "rev-vdW-DF2": -0.37, "RPBE": 1.36, "ωB97M-V on a cluster": -0.5}, "agreement": "The slab's 3 methods with dispersion agree on the sign, and span 0.17 eV, or 52% of r²SCAN+rVV10's value. RPBE, without dispersion, has the opposite sign to r²SCAN+rVV10.", "zero_point_term_to_add_eV": {"r²SCAN+rVV10": 0.04}}, {"quantity": "reverse barrier", "definition": "The energy of saddle 1 less that of the path's end. It's the largest such rise on the way back from the path's end. In RPBE, another of the path's saddles or minima gives a larger value, which is the one given.", "eV": {"r²SCAN+rVV10": 0.7, "HSE06-D3(BJ)": 0.74, "rev-vdW-DF2": 0.73, "RPBE": 0.66, "ωB97M-V on a cluster": 0.76}, "agreement": "The slab's 3 methods with dispersion span 0.04 eV, or 6% of r²SCAN+rVV10's value.", "zero_point_term_to_add_eV": {"r²SCAN+rVV10": -0.05}}, {"quantity": "largest rise", "definition": "Each method's own largest rise from one state to a later one, between the reactants and the products, among the states that it calculated. In r²SCAN+rVV10 it's from the path's end to the products apart.", "eV": {"r²SCAN+rVV10": 0.8, "HSE06-D3(BJ)": 0.81, "rev-vdW-DF2": 0.83, "RPBE": 1.36, "ωB97M-V on a cluster": 0.84}, "agreement": "The slab's 3 methods with dispersion span 0.03 eV, or 4% of r²SCAN+rVV10's value.", "zero_point_term_to_add_eV": {"r²SCAN+rVV10": -0.2}}, {"quantity": "adsorption energy", "definition": "The energy of intermediate 2 less that of the reactants apart. It's negative where the gas binds. In that state N86–Si89 formed already, though none of the step's bonds has parted. Only places near the reacting sites were searched.", "eV": {"r²SCAN+rVV10": -0.66, "HSE06-D3(BJ)": -0.86, "rev-vdW-DF2": -0.72, "RPBE": 1.05, "ωB97M-V on a cluster": -0.84}, "agreement": "The slab's 3 methods with dispersion agree on the sign, and span 0.20 eV, or 30% of r²SCAN+rVV10's value. RPBE, without dispersion, has the opposite sign to r²SCAN+rVV10.", "zero_point_term_to_add_eV": {"r²SCAN+rVV10": 0.1}}, {"quantity": "reaction energy", "definition": "The energy of the products apart less that of the reactants apart. It's negative where the step releases energy. The surface after was relaxed from this path's end, and may not be in its lowest form.", "eV": {"r²SCAN+rVV10": -0.23, "HSE06-D3(BJ)": -0.42, "rev-vdW-DF2": -0.26, "RPBE": 0.61, "ωB97M-V on a cluster": -0.41}, "agreement": "The slab's 3 methods with dispersion agree on the sign, and span 0.19 eV, or 83% of r²SCAN+rVV10's value. RPBE, without dispersion, has the opposite sign to r²SCAN+rVV10.", "zero_point_term_to_add_eV": {"r²SCAN+rVV10": -0.1}}, {"quantity": "reaction energy before anything leaves", "definition": "The energy of the path's end less that of the reactants apart. At the path's end the acid is a salt, with its proton on N73, 3.4 Å from the halide.", "eV": {"r²SCAN+rVV10": -1.03, "HSE06-D3(BJ)": -1.24, "rev-vdW-DF2": -1.09, "RPBE": 0.7, "ωB97M-V on a cluster": -1.26}, "agreement": "The slab's 3 methods with dispersion agree on the sign, and span 0.21 eV, or 20% of r²SCAN+rVV10's value. RPBE, without dispersion, has the opposite sign to r²SCAN+rVV10.", "zero_point_term_to_add_eV": {"r²SCAN+rVV10": 0.09}}, {"quantity": "desorption energy of what leaves", "definition": "The energy of the products apart less that of the path's end. It includes the surface's relaxation afterwards, and no barrier to it was searched for. At the path's end the acid is a salt, with its proton on N73, 3.4 Å from the halide.", "eV": {"r²SCAN+rVV10": 0.8, "HSE06-D3(BJ)": 0.81, "rev-vdW-DF2": 0.83, "RPBE": -0.09, "ωB97M-V on a cluster": 0.84}, "agreement": "The slab's 3 methods with dispersion agree on the sign, and span 0.03 eV, or 4% of r²SCAN+rVV10's value. RPBE, without dispersion, has the opposite sign to r²SCAN+rVV10.", "zero_point_term_to_add_eV": {"r²SCAN+rVV10": -0.2}}], "rate_constants": {"about": "log₁₀ of rates in s⁻¹ over one saddle at one site, by harmonic transition-state theory. Each takes its method's energies, and r²SCAN+rVV10's quantum vibrations of the atoms that the zero-point terms cover, with those under 50 cm⁻¹ raised to that. The spread is that of the methods with dispersion. It isn't the whole error, since tunnelling, other paths, anharmonic motion and the other atoms' entropy are left out. None is given where a barrier is too low for the theory, or from a molecule that the method binds by under 3kT. They haven't been checked against measurements, and aren't rates of growth or etching.", "tables": [{"of": "From the gas over saddle 1. It's for a free site and an ideal gas at 1 Torr, and holds while adsorbed molecules mostly desorb again. None is given where they would mostly fill the site. In RPBE another saddle or minimum gives a larger rise, so there the step is probably slower.", "rates": [{"celsius": 100, "log10_per_second": {"r²SCAN+rVV10": 2.3, "HSE06-D3(BJ)": null, "rev-vdW-DF2": 2.8, "RPBE": -15.4, "ωB97M-V on a cluster": 4.5}}, {"celsius": 200, "log10_per_second": {"r²SCAN+rVV10": 1.6, "HSE06-D3(BJ)": 3.4, "rev-vdW-DF2": 2.0, "RPBE": -12.4, "ωB97M-V on a cluster": 3.4}, "spread_in_decades": 1.8}, {"celsius": 300, "log10_per_second": {"r²SCAN+rVV10": 1.1, "HSE06-D3(BJ)": 2.6, "rev-vdW-DF2": 1.5, "RPBE": -10.4, "ωB97M-V on a cluster": 2.6}, "spread_in_decades": 1.5}, {"celsius": 400, "log10_per_second": {"r²SCAN+rVV10": 0.9, "HSE06-D3(BJ)": 2.1, "rev-vdW-DF2": 1.1, "RPBE": -9.0, "ωB97M-V on a cluster": 2.1}, "spread_in_decades": 1.2}]}, {"of": "From intermediate 2 over saddle 2. The molecule can desorb instead, so this doesn't rank gases by how readily they react. In RPBE another saddle or minimum gives a larger rise, so there the step is probably slower. Another stretch of the step rises by more than this barrier, so the whole step can be slower.", "rates": [{"celsius": 100, "log10_per_second": {"r²SCAN+rVV10": 10.6, "HSE06-D3(BJ)": 10.3, "rev-vdW-DF2": 11.2, "RPBE": null, "ωB97M-V on a cluster": 9.1}, "spread_in_decades": 2.1}, {"celsius": 200, "log10_per_second": {"r²SCAN+rVV10": 11.0, "HSE06-D3(BJ)": 10.8, "rev-vdW-DF2": 11.5, "RPBE": null, "ωB97M-V on a cluster": 9.8}, "spread_in_decades": 1.7}, {"celsius": 300, "log10_per_second": {"r²SCAN+rVV10": 11.3, "HSE06-D3(BJ)": 11.1, "rev-vdW-DF2": 11.7, "RPBE": null, "ωB97M-V on a cluster": 10.3}, "spread_in_decades": 1.4}, {"celsius": 400, "log10_per_second": {"r²SCAN+rVV10": 11.5, "HSE06-D3(BJ)": 11.3, "rev-vdW-DF2": 11.8, "RPBE": null, "ωB97M-V on a cluster": 10.6}, "spread_in_decades": 1.2}]}, {"of": "Backwards from the path's end over saddle 1. The molecule can desorb instead, so this doesn't rank gases by how readily they react. In RPBE another saddle or minimum gives a larger rise, so there the step is probably slower.", "rates": [{"celsius": 100, "log10_per_second": {"r²SCAN+rVV10": 3.8, "HSE06-D3(BJ)": 3.4, "rev-vdW-DF2": 3.6, "RPBE": null, "ωB97M-V on a cluster": 3.1}, "spread_in_decades": 0.7}, {"celsius": 200, "log10_per_second": {"r²SCAN+rVV10": 5.8, "HSE06-D3(BJ)": 5.4, "rev-vdW-DF2": 5.6, "RPBE": null, "ωB97M-V on a cluster": 5.2}, "spread_in_decades": 0.6}, {"celsius": 300, "log10_per_second": {"r²SCAN+rVV10": 7.1, "HSE06-D3(BJ)": 6.8, "rev-vdW-DF2": 6.9, "RPBE": null, "ωB97M-V on a cluster": 6.6}, "spread_in_decades": 0.5}, {"celsius": 400, "log10_per_second": {"r²SCAN+rVV10": 8.0, "HSE06-D3(BJ)": 7.7, "rev-vdW-DF2": 7.8, "RPBE": null, "ωB97M-V on a cluster": 7.6}, "spread_in_decades": 0.4}]}]}, "notes": ["Where two minima follow each other on the path, the saddle between them wasn't located. They can differ in conformation or in bonding.", "A separate search over sites and conformers found no product of this equation alone that lies more than 0.05 eV below this path's.", "HSE06-D3(BJ)'s exact exchange is on VASP's coarser grid (PRECFOCK = Fast). "], "states": {"about": "All of these are r²SCAN+rVV10's, unless a key names another method. An atom's number is its place in the cell, and a bonded neighbour is any atom within about 1.3 times the sum of the covalent radii, which at a saddle can be a mere contact. Energies count from the surface before the step, with any arriving gas far away. An imaginary wavenumber is from DFT's curvature along a direction that the optimiser's model gave, so its size is roughly a lower limit. Stiff vibrations are the harmonic ones above 1300 cm⁻¹, of the atoms around the reacting bonds alone. A slab's gap and edges are those of the whole thin slab at its k-points, surface states and underside included, so they aren't the material's own. Those points omit Γ, so they can overstate even the slab's gap, and serve only to compare states. Where a molecule has no bound empty level, its LUMO is a state of its box. The dipole is the whole cell's, and is positive where its positive end is on top. Bader's charges are left out where their basins were doubtful, and on a slab with covalent bonds between like atoms, where their signs can mislead. Hirshfeld's are on another scale, and are usually several times smaller. ", "in_order": [{"state": "the surface before the step", "is": "a minimum", "lengths_Å": {"N86–H87": 1.01, "H87–N73": 4.68}, "stiff_vibrations_per_cm": [1566, 1568, 3480, 3481, 3566, 3567], "bonded_neighbours_Å": {"N73": "H75 1.01, H74 1.01, Si49 1.74", "N86": "H88 1.01, H87 1.01, Si56 1.74", "H87": "N86 1.01"}, "hirshfeld_charges_e": {"N73": -0.3, "N86": -0.3, "H87": 0.11}, "gap_eV": {"r²SCAN+rVV10": 1.52, "HSE06-D3(BJ)": 1.96}, "band_edges_from_the_vacuum_eV": {"r²SCAN+rVV10": {"highest_filled": -4.53, "lowest_empty": -3.01}, "HSE06-D3(BJ)": {"highest_filled": -4.82, "lowest_empty": -2.85}}, "dipole_e_Å": 0.43}, {"state": "the arriving gas", "is": "a molecule of Si₂Cl₆", "lengths_Å": {"Si89–Cl95": 2.03}, "bonded_neighbours_Å": {"Si89": "Cl96 2.03, Cl94 2.03, Cl95 2.03, Si91 2.33", "Cl95": "Si89 2.03"}, "hirshfeld_charges_e": {"Si89": 0.26, "Cl95": -0.09}, "homo_lumo_gap_eV": {"r²SCAN+rVV10": 6.09, "HSE06-D3(BJ)": 6.83}}, {"state": "the adsorbed complex", "is": "a minimum off the path, the lowest that was found with the gas whole, which may lie at another site", "energy_eV": -0.52, "lengths_Å": {"Si89–Cl95": 2.03, "Cl96–H74": 2.6, "Si89–N86": 3.17}, "stiff_vibrations_per_cm": [1557, 1558, 3396, 3488, 3507, 3574], "bonded_neighbours_Å": {"H74": "N73 1.01", "N86": "H88 1.02, H87 1.02, Si56 1.77", "Si89": "Cl95 2.03, Cl96 2.04, Cl94 2.05, Si91 2.36", "Cl95": "Si89 2.03", "Cl96": "Si89 2.04"}, "hirshfeld_charges_e": {"H74": 0.07, "N86": -0.3, "Si89": 0.27, "Cl95": -0.05, "Cl96": -0.03}, "gap_eV": {"r²SCAN+rVV10": 1.52, "HSE06-D3(BJ)": 1.97}, "dipole_e_Å": 0.19}, {"state": "the path's start", "is": "a minimum", "energy_eV": -0.39, "lengths_Å": {"Si89–N86": 3.4, "N86–H87": 1.02, "Si89–Cl95": 2.03, "H87–Cl95": 3.19, "H87–N73": 2.34}}, {"state": "saddle 1", "is": "a saddle", "energy_eV": -0.33, "lengths_Å": {"Si89–N86": 2.68, "N86–H87": 1.03, "Si89–Cl95": 2.05, "H87–Cl95": 2.81, "H87–N73": 2.37}, "angles_deg": {"H87–N86–Si89": 101, "Cl95–Si89–N86": 81}, "stiff_vibrations_per_cm": [1560, 1575, 3341, 3485, 3493, 3575], "bonded_neighbours_Å": {"N73": "H75 1.01, H74 1.01, Si49 1.75", "N86": "H88 1.02, H87 1.03, Si56 1.79", "H87": "N86 1.03", "Si89": "Cl94 2.04, Cl95 2.05, Cl96 2.06, Si91 2.34", "Cl95": "Si89 2.05"}, "hirshfeld_charges_e": {"N73": -0.29, "N86": -0.29, "H87": 0.08, "Si89": 0.28, "Cl95": -0.04}, "gap_eV": {"r²SCAN+rVV10": 1.57, "HSE06-D3(BJ)": 2.01}, "dipole_e_Å": 0.2}, {"state": "intermediate 1", "is": "a minimum", "energy_eV": -0.62, "lengths_Å": {"Si89–N86": 1.96, "N86–H87": 1.03, "Si89–Cl95": 2.11, "H87–Cl95": 2.53, "H87–N73": 2.17}}, {"state": "intermediate 2", "is": "a minimum", "energy_eV": -0.66, "lengths_Å": {"Si89–N86": 1.84, "N86–H87": 1.05, "Si89–Cl95": 2.28, "H87–Cl95": 2.6, "H87–N73": 2.04}, "stiff_vibrations_per_cm": [1545, 1562, 2962, 3403, 3461, 3560], "bonded_neighbours_Å": {"N73": "H74 1.01, H75 1.02, Si49 1.75", "N86": "H88 1.02, H87 1.05, Si89 1.84, Si56 1.91", "H87": "N86 1.05", "Si89": "N86 1.84, Cl94 2.06, Cl96 2.22, Cl95 2.28, Si91 2.35", "Cl95": "Si89 2.28"}, "hirshfeld_charges_e": {"N73": -0.28, "N86": -0.2, "H87": 0.09, "Si89": 0.28, "Cl95": -0.12}, "gap_eV": {"r²SCAN+rVV10": 1.57, "HSE06-D3(BJ)": 2.01}, "dipole_e_Å": -0.12}, {"state": "saddle 2", "is": "a saddle", "energy_eV": -0.42, "lengths_Å": {"Si89–N86": 1.8, "N86–H87": 1.32, "Si89–Cl95": 2.34, "H87–Cl95": 2.65, "H87–N73": 1.34}, "angles_deg": {"H87–N86–Si89": 110, "Cl95–Si89–N86": 84}, "imaginary_wavenumber_per_cm": 1167, "stiff_vibrations_per_cm": [1504, 1546, 1620, 3402, 3403, 3498], "bonded_neighbours_Å": {"N73": "H74 1.02, H75 1.02, H87 1.34, Si49 1.83", "N86": "H88 1.02, H87 1.32, Si89 1.80, Si56 1.85", "H87": "N86 1.32, N73 1.34", "Si89": "N86 1.80, Cl94 2.08, Cl96 2.20, Cl95 2.34, Si91 2.35", "Cl95": "Si89 2.34"}, "hirshfeld_charges_e": {"N73": -0.2, "N86": -0.25, "H87": 0.08, "Si89": 0.27, "Cl95": -0.14}, "gap_eV": {"r²SCAN+rVV10": 1.58, "HSE06-D3(BJ)": 2.03}, "dipole_e_Å": -0.16}, {"state": "the path's end", "is": "a minimum", "energy_eV": -1.03, "lengths_Å": {"Si89–N86": 1.71, "N86–H87": 3.83, "Si89–Cl95": 2.93, "H87–Cl95": 3.39, "H87–N73": 1.02}, "stiff_vibrations_per_cm": [1358, 1582, 1636, 3031, 3148, 3460, 3485], "bonded_neighbours_Å": {"N73": "H87 1.02, H74 1.04, H75 1.04, Si49 1.88", "N86": "H88 1.02, Si89 1.71, Si56 1.76", "H87": "N73 1.02", "Si89": "N86 1.71, Cl94 2.06, Cl96 2.10, Si91 2.35", "Cl95": "none"}, "hirshfeld_charges_e": {"N73": -0.14, "N86": -0.33, "H87": 0.14, "Si89": 0.29, "Cl95": -0.23}, "gap_eV": {"r²SCAN+rVV10": 1.54, "HSE06-D3(BJ)": 1.98}, "dipole_e_Å": -0.1}, {"state": "the surface after the step", "is": "a minimum", "lengths_Å": {"Si89–N86": 1.68}, "stiff_vibrations_per_cm": [1568, 3205, 3459, 3542], "bonded_neighbours_Å": {"N73": "H74 1.02, H75 1.02, Si49 1.76", "N86": "H88 1.03, Si89 1.68, Si56 1.76", "Si89": "N86 1.68, Cl94 2.05, Cl96 2.07, Si91 2.33"}, "hirshfeld_charges_e": {"N73": -0.28, "N86": -0.33, "Si89": 0.3}, "gap_eV": {"r²SCAN+rVV10": 1.54, "HSE06-D3(BJ)": 1.99}, "band_edges_from_the_vacuum_eV": {"r²SCAN+rVV10": {"highest_filled": -4.97, "lowest_empty": -3.43}, "HSE06-D3(BJ)": {"highest_filled": -5.26, "lowest_empty": -3.27}}, "dipole_e_Å": 0.16}, {"state": "the leaving gas", "is": "a molecule of HCl", "lengths_Å": {"H87–Cl95": 1.28}, "stiff_vibrations_per_cm": [2978], "bonded_neighbours_Å": {"H87": "Cl95 1.28", "Cl95": "H87 1.28"}, "hirshfeld_charges_e": {"H87": 0.11, "Cl95": -0.11}, "homo_lumo_gap_eV": {"r²SCAN+rVV10": 7.79, "HSE06-D3(BJ)": 8.3}}]}, "structures": {"about": "Positions in Å of the reacting groups and the atoms that hold them, with the vacuum along +z. The slab is periodic in its plane, so two bonded atoms may be printed a cell apart. The minima and saddles are r²SCAN+rVV10's.", "the path's start": "Si49 3.20 4.92 14.95; Si56 0.59 2.22 14.98; N73 2.71 5.16 16.62; H74 3.43 5.15 17.33; H75 2.05 5.91 16.81; N86 0.41 2.77 16.63; H87 1.11 3.47 16.88; H88 0.42 2.05 17.34; Si89 -2.14 3.61 18.71; Cl90 -5.32 2.61 20.00; Si91 -4.08 4.21 19.86; Cl92 -3.66 4.91 21.72; Cl93 -5.01 5.68 18.79; Cl94 -2.80 2.85 16.96; Cl95 -0.97 5.25 18.52; Cl96 -1.15 2.16 19.76", "saddle 1": "Si49 3.22 4.90 14.96; Si56 0.57 2.21 14.97; N73 2.74 5.11 16.63; H74 3.47 5.08 17.33; H75 2.07 5.83 16.86; N86 0.41 2.69 16.69; H87 1.13 3.39 16.90; H88 0.62 1.90 17.29; Si89 -1.59 3.53 18.26; Cl90 -4.54 2.45 19.97; Si91 -3.41 4.12 19.61; Cl92 -2.79 4.88 21.40; Cl93 -4.63 5.50 18.71; Cl94 -2.63 2.79 16.66; Cl95 -0.59 5.30 18.04; Cl96 -0.68 2.14 19.47", "saddle 2": "Si49 3.23 4.80 14.89; Si56 0.67 2.21 14.92; N73 2.64 4.69 16.61; H74 3.38 4.57 17.30; H75 2.03 5.45 16.91; N86 0.85 2.73 16.69; H87 1.77 3.67 16.68; H88 1.23 1.91 17.18; Si89 -0.58 3.27 17.65; Cl90 -0.87 3.80 21.31; Si91 -0.54 4.70 19.52; Cl92 1.33 5.57 19.64; Cl93 -1.94 6.18 19.33; Cl94 -2.47 2.94 16.86; Cl95 -0.35 5.24 16.42; Cl96 -0.53 1.40 18.82", "the path's end": "Si49 3.30 4.92 14.79; Si56 0.58 2.14 15.04; N73 3.03 5.54 16.55; H74 3.66 6.34 16.74; H75 2.02 5.78 16.65; N86 0.42 2.23 16.79; H87 3.20 4.82 17.25; H88 0.87 1.43 17.21; Si89 -0.75 2.86 17.87; Cl90 -0.95 4.02 21.25; Si91 -0.45 4.65 19.36; Cl92 1.54 5.18 19.50; Cl93 -1.59 6.31 19.05; Cl94 -2.63 3.01 17.04; Cl95 -0.03 5.21 16.29; Cl96 -0.90 1.24 19.21"}, "run_times": ["search for the step's paths with the learned potential PET-MAD and D3(BJ) (96 atoms): 7,058 s on 16 vCPUs (AMD EPYC).", "first guesses at the step's saddles with the learned potential PET-MAD and D3(BJ) (96 atoms): 360 s on 16 vCPUs (Intel Xeon).", "searches for saddles and their ends with a learned potential, and not DFT, 3 runs (96 atoms): 20 to 240 s each on one shared H100.", "relaxations with a learned potential, and not DFT, 2 runs (94 to 96 atoms): 31 to 32 s each on one shared H100.", "checks of the proposed structures with the learned potential PET-MAD and D3(BJ), 2 runs (96 atoms): 24 to 422 s each on 8 vCPUs (AMD EPYC, Intel Xeon).", "search for the lowest product with the learned potential PET-MAD and D3(BJ) (96 atoms): 479 s on 16 vCPUs (AMD EPYC).", "single points of a molecule or a capped cluster in HSE06-D3(BJ), ωB97M-V, r²SCAN+rVV10, in a triple-zeta basis, in PySCF, 3 runs (2 to 15 atoms): 9 to 75 s each on 8 vCPUs (AMD EPYC, Intel Xeon).", "single points of a molecule or a capped cluster in HSE06-D3(BJ), ωB97M-V, r²SCAN+rVV10, in a triple-zeta basis, in PySCF, 6 runs (21 to 23 atoms): 263 to 331 s each on 16 vCPUs (AMD EPYC, Intel Xeon)."]}